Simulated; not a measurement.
{"series": "W(cyclo[CCHCHCHCHCH])*, on the clean faces of conductors", "what_changes": "the face", "about": "These values are gathered from the members' own records, and the series may have further members that aren't given here. A pair of members is compared in the methods that have both. The methods disagree on it if two put it in opposite orders, each by more than any stated margin, and it's otherwise too close to tell if one is within that margin. Signs are counted likewise. A percentage is null where the mean size is within the margin. Agreement between methods doesn't show that they're right.", "quantities": [{"quantity": "the energy of W(solid) + 6 CH4(g) → W(cyclo[CCHCHCHCHCH])* + 9.5 H2(g), in eV", "methods_and_checks": ["Plane-wave PAW DFT. rev-vdW-DF2 made the structures and vibrations, from starts that learned potentials proposed, and r²SCAN+rVV10, optB88-vdW and RPBE are single points on those structures. optB88-vdW is close kin to rev-vdW-DF2, so their agreement shows little, and RPBE has no dispersion, so it binds large fragments too weakly. A star marks what is adsorbed. Each fragment is alone in its cell on a clean face, where a film that grows is crowded and rough. Energies are electronic, with no zero-point energy unless they say so. Against 9 binding energies of H, O and small molecules on Ru, Rh and Ir, derived from measurements, the mean absolute error was 0.33 eV (29% of the mean size) in rev-vdW-DF2, 0.49 (43%) in r²SCAN+rVV10, 0.33 (29%) in optB88-vdW and 0.29 (25%) in RPBE. In rev-vdW-DF2, all of them were too strong. RPBE's error is mostly that of NH₃ and two alkanes, which it binds too weakly or not at all. In rev-vdW-DF2, 7 differences between them of over 0.2 eV (0.61 on average) were 25% off, and 100% had the right sign. So rev-vdW-DF2 missed our pass mark (0.2 eV and 25%, with differences under 50% off and 85% right in sign). Trends between faces are barely tested. No measured case had a halogen, a precursor or a large ligand, or was on Mo or a compound. In all 26 whole reactions that were checked against tabulated enthalpies (of metal halides, carbonyls and RuO₄), all four methods put the way from the gaseous precursor to the film too far uphill, by a mean 1.6 to 1.9 eV a molecule (47% to 57% of the mean size). Their spread doesn't show this error, and how it's shared among the steps is unknown."], "members": [{"member": "W(110)", "note": "It has a ring that lies on the slab, and holds its W by only one carbon, so it's well on the way to splitting.", "rev-vdW-DF2": 5.35, "r²SCAN+rVV10": 5.98, "optB88-vdW": 5.47, "RPBE": 7.49}, {"member": "tetragonal WSi₂(112)", "rev-vdW-DF2": 5.34, "r²SCAN+rVV10": 6.04, "optB88-vdW": 5.42, "RPBE": 6.97}], "agreement": {"margin": 0.05, "all methods but RPBE": {"on_each_member's_sign": {"agree": 2, "disagree": 0}, "on_each_pair's_order": {"agree": 0, "disagree": 0, "too_close_to_tell": 1}}, "all methods": {"on_each_member's_sign": {"agree": 2, "disagree": 0}, "on_each_pair's_order": {"agree": 0, "disagree": 1}}, "r²SCAN+rVV10 against rev-vdW-DF2": {"on_each_member's_sign": {"agree": 2, "disagree": 0}, "on_each_pair's_order": {"agree": 0, "disagree": 0, "too_close_to_tell": 1}, "mean_difference": 0.665, "mean_absolute_difference_as_percent_of_the_mean_size": 12.4, "mean_absolute_difference_in_changes_between_members_as_percent_of_their_mean_size": null}, "optB88-vdW against rev-vdW-DF2": {"on_each_member's_sign": {"agree": 2, "disagree": 0}, "on_each_pair's_order": {"agree": 0, "disagree": 0, "too_close_to_tell": 1}, "mean_difference": 0.1, "mean_absolute_difference_as_percent_of_the_mean_size": 1.9, "mean_absolute_difference_in_changes_between_members_as_percent_of_their_mean_size": null}, "RPBE against rev-vdW-DF2": {"on_each_member's_sign": {"agree": 2, "disagree": 0}, "on_each_pair's_order": {"agree": 0, "disagree": 0, "too_close_to_tell": 1}, "mean_difference": 1.89, "mean_absolute_difference_as_percent_of_the_mean_size": 35.3, "mean_absolute_difference_in_changes_between_members_as_percent_of_their_mean_size": null}}}]}